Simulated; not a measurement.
{"film": "amorphous In–Ga oxide (In:Ga = 2:1)", "defect": "one added F", "series": "Added F atoms in amorphous In–Ga oxide (In:Ga = 2:1), from site to site", "method": "Plane-wave PAW DFT in our DFT code, at the one k-point (¼, ¼, ¼) and at the film's own fixed lattice. r²SCAN found the structures, with the middle of a smooth cutoff at 330 eV in the searches and then at 540 eV. HSE06, DD-PBE0 and HISS are single points at those structures, at 510 eV. DD-PBE0 has 1/ε∞ = 0.259 of exact exchange, by the film's calculated ε∞, and HISS is a double range-separated hybrid. An even number of electrons was relaxed without spin, and then tested for a lower magnetic state in r²SCAN, but not in the hybrids. \"HSE06, relaxed\" is no single point, but has each structure converged again in HSE06. At each charge DFT relaxed starting structures about the site. Where a first round of those gave a form of the wanted sort, with an even number of electrons, a learned potential proposed more. The lowest form of that sort was taken, which needn't be the lowest in the cell. Where hops were searched, it then settled, step by step, into any lower minimum that it reaches with its charge kept, either over less than 0.2 eV or, if that minimum is no hop away, by a way no higher than its lowest hop. The film wasn't annealed about it. Only the ion F⁻ was searched, between the film's atoms or in the place of an O that it pushes out. The first starts lay within about 3.5 Å of the chosen O, and were followed wherever they relaxed to. A formation energy has the Fermi level at the same method's conduction edge, counts F from ½F₂ at rest, and has Kumagai and Oba's correction for a charge's images. The edges are from a 2×2×2 mesh through Γ. Electrons that spread over more than a quarter of the atoms are the band's, and give no value. Atoms' charges and spins, lengths and harmonic wavenumbers are r²SCAN's, the last with all but the defect's own atoms held. A free energy adds the ideal gases, those atoms' modes and an O₂'s spin states, less the chosen O's three modes for each O of the film that those atoms include or replace, and no other change in the film's vibrations or edges. To see whether the glass itself had relaxed, each of r²SCAN's forms was undone and relaxed, which can miss a gain. A form one hop away wasn't, and may include one. It's the end of a hop that was recorded, and others may end lower. In, Ga and Zn count as bonded to O, F or N within 2.65, 2.35 and 2.5 Å, and to Cl within 0.35 more. Two anions are bonded within 2.1 Å, or 2.3 with Cl. A metal's count of O leaves out an added O₂. Its bond to O is broken or made if it passes that length by 0.15 Å on both sides. Coordinates are in Å from the middle of the defect's anions, or from the O that has most of a lone hole, as are a form's distances to the chosen site and to other forms. The film's change leaves out any atom that is added or taken out, with its bonds.", "film's_making": "The film is modelled by 8 cubic, periodic and stoichiometric cells of 180 atoms, with no surface and no hydrogen of their own. A learned potential cooled each from a melt, at 10 K/ps from 1,900 to 700 K, at no pressure. r²SCAN relaxed the cells to zero pressure, though a cube keeps a shear stress of about 1 GPa, and aged them: it put a vacancy (neutral, and +2) or a proton at each O, or a hydride beside each metal atom, relaxed, undid that and relaxed again, and kept any form that was over 0.04 eV lower with no O–O or metal–metal bond. A wider search can still find lower ones. A sputtered or ALD film isn't made so, and its structure may differ.", "known_errors": "At 30 sites of ten such defects in three compositions, r²SCAN's search was repeated with up to twice the starts and other random shakes. Of their 55 forms, 51 kept their energy within 0.05 eV. The other four differed by 0.3 to 0.5 eV (20 to 35% of r²SCAN's mean gap), two each way, so a search can miss a lower form. In cells four times as large, relaxed again in r²SCAN at the lower cutoff and with no new search, 55 formation energies moved by 0.13 eV, and 39 levels by 0.12 (root mean squares; both about 9% of that gap). Those of charged added O, of two holes and of two trapped electrons moved by up to 0.5. At the same structures, 16 r²SCAN levels differed in VASP by 0.04 eV, and 47 formation energies by 0.08 (root mean squares; 3 and 6% of that gap).", "lab_check": "No energy or level of this defect in an amorphous film was compared with a measurement, so those and their trends with composition are unchecked. In crystals, the enthalpies of making ZnF₂ and GaF₃ from their metals' oxides and F₂, with O₂ given off, were compared with measured ones, at 298 K and with r²SCAN's harmonic modes. HSE06's were 2.5% off (0.05 eV for each F; a root mean square), within our bar of 0.2 eV, r²SCAN's and DD-PBE0's 3%, and HISS's 6%. HSE06's gap of amorphous InGaZnO₄ is 21% under measured ones, and DD-PBE0's and HISS's are 8 to 9% over.", "cell": {"atoms": "In48 Ga24 O108", "side_Å": 13.19, "film's_density_g/cm³": 6.44}, "site": "cell 3, site 81, an O that was chosen at random, apart from its cell's others", "cell's_gap_eV": {"r²SCAN": 1.37, "HSE06": 2.39, "DD-PBE0": 3.17, "HISS": 3.37, "HSE06, relaxed": 2.44}, "calculated_static_permittivity_in_the_correction": 14.8, "charges": [{"charge": "−1", "starting_structures": "45", "it_is": "a fluoride ion", "its_anions": [{"atom": "F", "its_metals_(and_how_many_O_each_has)": "Ga at 2.05 Å (4 O), In at 2.17 Å (5 O), In at 2.59 Å (5 O)", "Bader_charge_e": -0.81}], "from_the_chosen_site_Å": 2.29, "film's_change": {"furthest_move": "O by 0.53 Å", "move_over_0.5_Å": "1 O", "bonds_made": "1 In–O"}, "atoms_within_3.5_Å_xyz": "F 0.00 0.00 0.00; Ga -0.72 1.92 -0.03; In 1.71 -0.11 -1.33; O -2.22 0.86 0.43; O 1.17 2.28 0.02; In -1.84 -0.81 1.64; O 2.54 -0.52 0.53; O 0.15 -1.14 -2.41; Ga 1.54 -0.88 2.02; O -0.01 -1.85 2.07; O -0.95 2.19 -1.86; O 1.10 0.88 2.68; In -1.13 -2.57 -1.62; Ga 1.97 2.18 1.68; O -2.65 -2.09 -0.19", "its_own_atoms'_wavenumbers_cm⁻¹": [404, 275, 213], "formation_energy_eV": {"r²SCAN": -2.69, "HSE06": -2.58, "DD-PBE0": -2.95, "HISS": -3.25, "HSE06, relaxed": -2.63}, "of_which_the_images'_correction_in_r²SCAN_eV": 0.09, "to_add_for_a_free_energy_eV": {"against": "1 bar of F₂", "100 °C": 0.33, "250 °C": 0.45}}], "note_on_the_runs": "A run of rough relaxations has up to four, with the time of all and the steps of the longest.", "run_times": ["rough r²SCAN relaxations of a search, in our DFT code, 13 runs (180 to 181 atoms): 181 to 1,886 s each on 4 vCPUs (AMD EPYC, Intel Xeon).", "relaxations with a learned potential, and not DFT (181 atoms): 6 s on one shared H100.", "r²SCAN relaxation and single point, in our DFT code, 2 runs (180 to 181 atoms): 201 to 349 s each on 8 vCPUs (AMD EPYC).", "single points in HSE06, DD-PBE0, HISS, with the search for lower states, in our DFT code (181 atoms): 50 s on one H100.", "HSE06 relaxation and single point, in our DFT code (181 atoms): 28 s on one H100.", "r²SCAN force constants by finite differences, in our DFT code, 2 runs (180 to 181 atoms): 190 to 471 s each on 8 vCPUs (AMD EPYC, Intel Xeon).", "the molecule F₂ in each method, with its modes, in our DFT code (2 atoms): 170 s on 8 vCPUs (AMD EPYC).", "rough r²SCAN relaxations of a search, in our DFT code (180 atoms): 47 s on 8 vCPUs (AMD EPYC).", "single points in HSE06, DD-PBE0, HISS, with the search for lower states, in our DFT code (180 atoms): 2,782 s on 16 vCPUs (Intel Xeon).", "HSE06 relaxation and single point, in our DFT code (180 atoms): 962 s on 16 vCPUs (Intel Xeon).", "single points in r²SCAN, HSE06, DD-PBE0, HISS, with the search for lower states, in our DFT code (180 atoms): 8,134 s on 32 vCPUs (Intel Xeon).", "single points in HSE06, with the search for lower states, in our DFT code (180 atoms): 44 s on one H100."]}